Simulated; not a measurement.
{"material": "amorphous Co₅₉B₃₀Ta₁₁", "nominal_atomic_percent": {"B": 30.0, "Co": 59.0, "Ta": 11.0}, "how_its_cells_were_made": "The learned potential PET-OMat-S 1.0 cooled 4 melts of about 100 atoms (starting temperature 3300 to 4000 K) at 92 to 110 K/ps, with its pressure corrected to DFT's, to 45% of their starting temperature, and then to 300 K in a few ps. VASP, in r²SCAN at one k-point, with collinear spin from a ferromagnetic start, then relaxed each glass's atoms and volume at 0 K. So fast a quench leaves more disorder than a real glass has, and the composition may really crystallise or unmix.", "cell": "Number 3 of 4. One cell's values scatter about the glass's.", "atoms_in_the_cell": {"B": 30, "Co": 59, "Ta": 11}, "structure": {"method": "A learned potential's quench, relaxed in r²SCAN by VASP.", "cubic_cell_side_angstrom": 9.93, "positions_angstrom": {"B": [[4.43, 2.07, 2.53], [7.91, 6.51, 3.64], [1.18, 8.7, 4.35], [4.98, 1.93, 5.5], [4.93, 7.72, 3.68], [9.83, 0.07, 6.74], [8.17, 6.84, 0.42], [8.26, 5.76, 8.67], [2.85, 0.57, 7.71], [7.53, 2.69, 2.12], [9.15, 2.4, 9.49], [3.02, 4.26, 5.75], [0.3, 1.64, 3.6], [1.87, 7.03, 4.76], [2.61, 2.51, 8.56], [4.53, 7.04, 8.68], [7.38, 6.41, 7.34], [6.06, 0.45, 5.43], [1.37, 5.17, 8.34], [0.94, 7.17, 7.8], [7.59, 2.65, 8.48], [8.12, 7.77, 2.1], [5.53, 4.99, 2.57], [5.78, 4.47, 9.53], [4.24, 1.23, 8.56], [0.96, 7.97, 9.47], [0.13, 4.36, 6.1], [4.4, 4.7, 4.08], [7.58, 0.99, 4.81], [4.92, 7.46, 0.49]], "Co": [[5.37, 8.32, 5.47], [8.63, 0.99, 8.13], [2.54, 6.78, 8.96], [2.48, 8.35, 1.0], [9.22, 6.0, 2.05], [4.59, 0.27, 6.74], [9.45, 0.15, 4.65], [9.27, 3.74, 7.97], [1.46, 7.17, 2.76], [9.38, 5.96, 7.04], [8.58, 0.08, 2.23], [6.45, 6.68, 1.86], [1.05, 3.23, 4.72], [5.59, 2.66, 8.75], [0.1, 6.1, 9.5], [4.55, 0.5, 4.1], [3.28, 0.35, 2.13], [2.23, 5.05, 3.87], [7.42, 1.61, 0.37], [0.28, 8.06, 6.02], [4.45, 5.54, 0.5], [1.63, 3.63, 7.15], [1.06, 9.8, 2.64], [5.17, 4.1, 5.86], [7.5, 4.58, 2.94], [5.82, 3.36, 1.29], [9.79, 8.08, 1.13], [3.49, 2.81, 4.41], [9.9, 5.78, 4.56], [0.1, 4.05, 2.78], [3.83, 6.36, 5.1], [3.86, 6.54, 2.57], [3.68, 2.46, 6.88], [6.37, 1.08, 2.53], [8.38, 2.4, 3.86], [6.05, 8.28, 7.71], [6.38, 0.49, 8.38], [3.11, 8.53, 4.07], [7.88, 7.25, 5.61], [4.21, 9.05, 9.18], [5.89, 3.01, 3.85], [6.85, 2.22, 6.43], [1.01, 1.52, 7.8], [4.92, 8.78, 1.99], [9.38, 2.16, 6.09], [2.55, 0.89, 9.77], [9.46, 2.19, 1.62], [1.07, 3.31, 9.69], [1.38, 9.16, 7.99], [7.72, 9.59, 6.34], [5.51, 6.28, 6.78], [6.45, 6.43, 9.25], [4.96, 1.07, 0.61], [9.36, 7.96, 3.62], [1.8, 5.89, 6.39], [3.81, 4.07, 2.34], [6.01, 6.06, 4.25], [3.64, 3.12, 0.2], [6.88, 4.44, 7.82]], "Ta": [[3.84, 4.76, 8.02], [8.12, 4.3, 0.45], [6.94, 8.87, 3.73], [3.21, 8.07, 6.78], [0.2, 0.35, 0.13], [8.67, 8.19, 8.3], [1.93, 5.26, 1.14], [2.01, 2.42, 2.2], [6.9, 8.98, 0.5], [2.01, 0.78, 5.39], [7.76, 4.53, 5.45]]}}, "density": {"method": "The volume that VASP's r²SCAN gave after the learned potential's quench.", "known_error": "Against 31 measured amorphous metals it was 3% high on average, and its root-mean-square error in a change was 9%.", "g_per_cm3": 9.82}}